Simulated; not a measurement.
{"formula": "CaMnSiO4(OH)", "space_group": "P2_12_12_1", "property": "magnetic ordering temperature, exchange couplings and magnons", "method": {"name": "r²SCAN+U (U = 1.7 eV on Mn) fit to collinear orders' energies, with a classical Monte Carlo", "program": "The DFT code and UppASD 6.0.2", "known_error": "On oxides and fluorides with a U it was mostly too low, and came within a quarter of the measured ordering temperature for 7 of 9 in our first test but only 1 of 11 in a second, where it gave 0.1 to 2 times the measured one, and it was far too high for a ferromagnetic iodide."}, "notes": ["The couplings are from the energies of collinear orders, with the relaxed crystal held. 19 runs were made, in cells of up to 72 atoms. The k-meshes have 12 to 24 points.", "The Curie–Weiss temperature is much rougher than an ordering temperature, and can have the wrong sign where couplings compete.", "A coupling's neighbours are the number of such pairs that an atom of its first site has, on average.", "With the same couplings, quantum spins S would have mean-field and Curie–Weiss temperatures (S + 1)/S times as large as these classical ones.", "With a U the couplings and magnons may still be too strong. Classical spins order too low, which can hide that in the temperature.", "The remaining notes are on the crystal's structure and ground state.", "In our tests on oxides, the gap in r²SCAN with a U missed measured ones by 0.5 eV on average, and was about as often too wide as too narrow.", "r²SCAN+U can choose the wrong magnetic order, or give one to a crystal that really has none."], "structure": {"cell": {"a": 5.856, "b": 7.237, "c": 8.714}, "sites": [["Ca", "4a", 0.0203, 0.1224, 0.3222], ["Mn", "4a", 0.2468, 0.2567, 0.9966], ["H", "4a", 0.0259, 0.9277, 0.9757], ["Si", "4a", 0.0114, 0.6315, 0.8185], ["O", "4a", 0.0024, 0.1071, 0.0591], ["O", "4a", 0.0096, 0.9566, 0.5643], ["O", "4a", 0.0793, 0.7992, 0.9408], ["O", "4a", 0.2271, 0.1599, 0.7751], ["O", "4a", 0.2382, 0.6236, 0.7092]], "relaxed_in": "r²SCAN+U (U = 1.7 eV on Mn)", "starting_structure": "a measured one from the Crystallography Open Database"}, "values": {"curie_temperature_K": 48, "mean_field_temperature_K": 133, "curie_weiss_temperature_K": 133, "model_keeps_the_order": true, "magnon_bandwidth_meV": 35, "spin_wave_stiffness_meV_Å2": 20, "exchange_stiffness_pJ_per_m": 0.35, "mean_spins_with_what_they_induce_μB": {"Mn": 4.0}, "chief_couplings": [{"pair": "Mn–Mn", "distance_Å": 2.93, "neighbours": 2, "J_meV": 16.3}, {"pair": "Mn–Mn", "distance_Å": 5.6, "neighbours": 2, "J_meV": 0.05}, {"pair": "Mn–Mn", "distance_Å": 5.86, "neighbours": 2, "J_meV": -0.47}, {"pair": "Mn–Mn", "distance_Å": 6.32, "neighbours": 2, "J_meV": 0.7}, {"pair": "Mn–Mn", "distance_Å": 6.35, "neighbours": 2, "J_meV": 0.08}, {"pair": "Mn–Mn", "distance_Å": 6.4, "neighbours": 2, "J_meV": 0.13}, {"pair": "Mn–Mn", "distance_Å": 6.43, "neighbours": 2, "J_meV": 0.46}]}, "ground_state": {"method": "r²SCAN+U", "program": "dft", "energy_above_hull_meV_per_atom": 0, "magnetic_order": "ferromagnetic"}, "notes_on_the_results": {"notes": ["They are fitted to E = −Σ J e·e over pairs of unit vectors, so a positive J favours parallel spins. There are 9 couplings, out to 7.2 Å, which take in those of longer bonds. Of the couplings, 2 are too small to tell from none, and taken as none. The fit misses the energies by 0.05 meV per spin, where those energies span 35 meV per spin.", "All of one atom's couplings add up to: Mn +34.4 meV.", "In the model this order is stable against every small turn, so no spiral, canting or other order lies lower.", "The magnons are from linear spin-wave theory without anisotropy. Their stiffness is the geometric mean of three principal values that run from 9.0 to 67 meV Å².", "The remaining notes are on the crystal's structure and ground state.", "The gap depends on the magnetic order: on the k-points of the final runs in r²SCAN+U, an order with opposed spins at +1.3 meV per Mn has a gap about 0.3 eV wider than the given order's."]}, "run_times": {"this_property": ["r²SCAN+U single point, 18 runs (spin-polarised): from 17 s (36 atoms, 24 k-points) to 50 s (72 atoms, 16 k-points) on 16 vCPUs (AMD EPYC), summing to 10 min.", "r²SCAN+U single point (36 atoms, 24 k-points, spin-polarised): 54 s on 4 vCPUs (AMD EPYC).", "UppASD, classical Heisenberg Monte Carlo temperature scan with the model's ground state and spin waves (4 spins and 28 couplings per cell, supercells of some thousands of spins): 41 s on 16 vCPUs (AMD EPYC).", "Together these used 3.0 vCPU-hours."]}}